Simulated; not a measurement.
{"formula": "MgCuSi2As4", "space_group": "I-4", "property": "electric field gradients and quadrupole couplings", "method": {"name": "r²SCAN", "program": "dft", "known_error": "In our tests on 74 crystals, 83 quadrupole couplings of various elements lay typically 10% from the measured ones, and within 25% four times in five, though small ones can be far off."}, "notes": ["The gradients are for atoms at rest. Vzz is the tensor's principal value of largest size. A coupling is the size of eQVzz/h, for the isotope's tabulated quadrupole moment Q (Stone, IAEA, INDC(NDS)-0833, 2021). A site's number counts its element's sites in the structure's order."], "caution": "Some of these results are doubtful; see the notes after them.", "values": {"sites": {"Mg": {"Vzz_1e21_V_per_m2": 0.81, "asymmetry": 0.0, "isotope": "25Mg", "quadrupole_coupling_size_MHz": 3.88, "highest_NQR_line_MHz": 1.16}, "Cu": {"Vzz_1e21_V_per_m2": 0.02}, "Si1": {"Vzz_1e21_V_per_m2": 0.02}, "Si2": {"Vzz_1e21_V_per_m2": 0.61, "asymmetry": 0.0}, "As": {"Vzz_1e21_V_per_m2": -14.4, "asymmetry": 0.87, "isotope": "75As", "quadrupole_coupling_size_MHz": 109, "highest_NQR_line_MHz": 60.8}}}, "structure": {"cell": {"a": 5.755, "c": 10.575}, "sites": [["Mg", "2a", 0, 0, 0], ["Cu", "2c", 0, 0.5, 0.25], ["Si", "2b", 0, 0, 0.5], ["Si", "2d", 0, 0.5, 0.75], ["As", "8g", 0.2315, 0.2354, 0.6331]], "relaxed_in": "r²SCAN", "starting_structure": "a calculated one from the Open Quantum Materials Database"}, "ground_state": {"method": "r²SCAN", "program": "dft", "energy_above_hull_meV_per_atom": 67, "magnetic_order": "none"}, "notes_on_the_results": {"notes": ["At Cu, a coarser mesh of k-points changes the gradient by 132%.", "By Löwdin's projections, Cu's d orbitals hold 9.70 electrons, and dxy + dx²−y² − (dxz + dyz)/2 − dz² is −0.10, with z along the axis of Vzz. These counts move charge from anions to cations, so they compare only between sites with like neighbours, and to about 0.03 electron. A positive imbalance makes Vzz more positive, but uneven p orbitals, which aren't counted, often outweigh it.", "At Mg, Si1, Si2 and As, a coarser mesh of k-points may change the gradient by up to a quarter, or by 0.04 × 10²¹ V/m² where it is small.", "At Cu the asymmetry comes out as 0.00, with Vzz along c, and 63Cu's coupling and highest NQR line as 0.108 and 0.054 MHz. Only Vzz is given as a value, and it shows only that the gradient is near zero, since in a metal so small a one may be mostly the k-mesh's noise.", "At Si1 the asymmetry comes out as 0.00. Only Vzz is given as a value, and it shows only that the gradient is near zero, since in a metal so small a one may be mostly the k-mesh's noise.", "Where the asymmetry is near 1, Vzz's sign and axis say little."]}, "run_times": {"this_property": ["r²SCAN single point with electric field gradients, 2 runs (8 atoms): 20 s (1,024 k-points) and 51 s (2,304 k-points) on 16 vCPUs (Intel Xeon).", "r²SCAN single point (8 atoms, 576 k-points): 68 s on 4 vCPUs (Intel Xeon).", "Together these used 23 vCPU-minutes."]}}